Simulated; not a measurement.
{"formula": "KEuVSe4", "space_group": "P2_1/m", "property": "band gap", "method": {"name": "HSE06, without phonons or spin–orbit coupling", "program": "our DFT code", "known_error": "In our tests on three rock-salt chalcogenides of divalent europium, HSE06's gap was 1 to 1.5 eV narrower than the measured one, and we have no test on its other compounds."}, "notes": ["With divalent europium this gap depends on the code: VASP's is usually about 0.3 eV narrower than our DFT code's.", "HSE06 with spin–orbit coupling isn't set up here for magnets.", "The remaining notes are on the crystal's structure and ground state.", "r²SCAN can make the volume of a compound of divalent Eu 5% too small.", "r²SCAN puts europium's filled 4f states too high, so the real gap may be much wider than r²SCAN's.", "r²SCAN+rVV10 can choose the wrong magnetic order, or give one to a crystal that really has none."], "caution": "The crystal's structure or ground state is in some doubt; see the notes after the results.", "structure": {"cell": {"a": 6.796, "b": 6.831, "c": 8.933, "beta": 108.05}, "sites": [["K", "2e", 0.2249, 0.25, 0.4306], ["Eu", "2e", 0.2701, 0.25, 0.9528], ["V", "2e", 0.7072, 0.25, 0.8105], ["Se", "2e", 0.8951, 0.25, 0.0698], ["Se", "2e", 0.9098, 0.25, 0.6504], ["Se", "4f", 0.4848, 0.5092, 0.7608]], "relaxed_in": "r²SCAN+rVV10", "starting_structure": "a calculated one from the Open Quantum Materials Database"}, "values": {"band_gap_eV": 1.1, "gap_type": "direct", "valence_top_at": "Γ", "conduction_bottom_at": "Γ", "least_direct_gap_eV": 1.1, "band_gap_with_spin_orbit_eV": null}, "ground_state": {"method": "r²SCAN+rVV10", "program": "our DFT code", "energy_above_hull_meV_per_atom": 6, "band_gap_eV": 0.09, "magnetic_order": "ferromagnetic", "kind_of_order_is_decided_in_this_method": false}, "notes_on_the_results": {"notes": ["Both edges belong to the majority spin.", "The remaining notes are on the crystal's structure and ground state.", "The magnetic order is undecided, since the lowest states are too close to rank with confidence."]}, "run_times": {"this_property": ["Our DFT code, HSE06 single point with band energies (14 atoms, 3×3×3 k-mesh, bands at 8 k-points, spin-polarised): 93 s on 16 vCPUs (Intel Xeon)."]}}